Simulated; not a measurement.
{"formula": "KLiFe2Br8", "space_group": "P-3", "property": "altermagnetism and spin splitting", "method": {"name": "r²SCAN+U+rVV10 (U = 2.5 eV on Fe)", "program": "dft", "known_error": "Its classing of a given order agreed with a second analysis for all 137 antiferromagnets in our tests, so it is as sure as the calculated order and structure."}, "notes": ["The remaining notes are on the crystal's structure and ground state.", "In our tests on five chlorides and bromides, the gap in r²SCAN with a U was up to 1.5 eV too narrow.", "r²SCAN+U+rVV10 can choose the wrong magnetic order, or give one to a crystal that really has none."], "values": {"is_altermagnet": false, "largest_spin_moment_within_a_sphere_μB": 3.88}, "structure": {"cell": {"a": 6.629, "c": 9.371}, "sites": [["K", "1a", 0, 0, 0], ["Li", "1b", 0, 0, 0.5], ["Fe", "2d", "1/3", "2/3", 0.2534], ["Br", "2d", "1/3", "2/3", 0.0031], ["Br", "6g", -0.0045, 0.324, 0.326]], "relaxed_in": "r²SCAN+U+rVV10 (U = 2.5 eV on Fe)", "starting_structure": "a calculated one from the Alexandria database"}, "ground_state": {"method": "r²SCAN+U+rVV10", "program": "dft", "energy_above_hull_meV_per_atom": 21, "magnetic_order": "antiferromagnetic"}, "notes_on_the_results": {"notes": ["In the calculated order, spins are opposed in 2/3 of the Fe–Fe pairs at 6.00 Å and in 2/3 at 6.10 Å. The real crystal's pattern can be another.", "It isn't an altermagnet, since a translation takes one spin's atoms to the other's, which makes the two spins' bands the same at every k-point. None of the orders that were searched is one."]}}